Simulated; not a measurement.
{"formula": "RbO2H2F", "space_group": "P-42_1m", "property": "electric field gradients and quadrupole couplings", "method": {"name": "r²SCAN", "program": "dft", "known_error": "In our tests on 74 crystals, 83 quadrupole couplings of various elements lay typically 10% from the measured ones, and within 25% four times in five, though small ones can be far off."}, "notes": ["The gradients are for atoms at rest. Vzz is the tensor's principal value of largest size. A coupling is the size of eQVzz/h, for the isotope's tabulated quadrupole moment Q (Stone, IAEA, INDC(NDS)-0833, 2021). A site's number counts its element's sites in the structure's order.", "Our tests had no ²H. Where water or a CH₃, NH₃ or NH₄ group turns, a measured coupling is an average, and can be far smaller.", "The remaining notes are on the crystal's structure and ground state.", "The gap in r²SCAN is typically 20 to 30% too narrow, by our tests."], "values": {"sites": {"Rb1": {"Vzz_1e21_V_per_m2": 2.99, "asymmetry": 0.0, "Vzz_axis": "along c", "isotope": "87Rb", "quadrupole_coupling_size_MHz": 9.64, "highest_NQR_line_MHz": 4.82}, "Rb2": {"Vzz_1e21_V_per_m2": 2.25, "asymmetry": 0.01, "Vzz_axis": "at right angles to c", "isotope": "87Rb", "quadrupole_coupling_size_MHz": 7.26, "highest_NQR_line_MHz": 3.63}, "Rb3": {"Vzz_1e21_V_per_m2": 2.65, "asymmetry": 0.74, "Vzz_axis": "at right angles to c", "isotope": "87Rb", "quadrupole_coupling_size_MHz": 8.55, "highest_NQR_line_MHz": 4.65}, "O1": {"Vzz_1e21_V_per_m2": 28.4, "asymmetry": 0.65, "isotope": "17O", "quadrupole_coupling_size_MHz": 17.6, "highest_NQR_line_MHz": 4.93}, "O2": {"Vzz_1e21_V_per_m2": 28.6, "asymmetry": 0.67, "isotope": "17O", "quadrupole_coupling_size_MHz": 17.7, "highest_NQR_line_MHz": 4.95}, "H1": {"Vzz_1e21_V_per_m2": 2.49, "asymmetry": 0.3, "isotope": "2H", "quadrupole_coupling_size_MHz": 0.172, "highest_NQR_line_MHz": 0.142}, "H2": {"Vzz_1e21_V_per_m2": 2.4, "asymmetry": 0.28, "isotope": "2H", "quadrupole_coupling_size_MHz": 0.166, "highest_NQR_line_MHz": 0.136}, "F1": {"Vzz_1e21_V_per_m2": 5.24, "asymmetry": 0.09}, "F2": {"Vzz_1e21_V_per_m2": 5.93, "asymmetry": 0.09}}}, "structure": {"cell": {"a": 12.062, "c": 4.346}, "sites": [["Rb", "2a", 0, 0, 0], ["Rb", "2c", 0, 0.5, 0.2679], ["Rb", "4e", 0.2355, 0.7355, 0.2547], ["O", "8f", 0.0022, 0.2122, 0.3599], ["O", "8f", 0.0083, 0.2179, 0.6937], ["H", "8f", 0.038, 0.7147, 0.7361], ["H", "8f", 0.0682, 0.2585, 0.3007], ["F", "4e", 0.1124, 0.6124, 0.7782], ["F", "4e", 0.3344, 0.8344, 0.7615]], "relaxed_in": "r²SCAN", "starting_structure": "a measured one from the Crystallography Open Database"}, "ground_state": {"method": "r²SCAN", "program": "dft", "energy_above_hull_meV_per_atom": 146, "magnetic_order": "none"}, "run_times": {"this_property": ["r²SCAN single point with electric field gradients (48 atoms, 81 k-points): 15 s on 16 vCPUs (AMD EPYC)."]}}